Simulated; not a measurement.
{"formula": "LiCaP3O9", "space_group": "P-1", "property": "large polarons", "method": {"name": "r²SCAN, by Fröhlich's model and Feynman's solution of it, from the band masses, the Born charges and the vibrations at Γ", "program": "dft", "known_error": "In our tests on six simple semiconductors and halides, the electrons' coupling lay within 20% of the value that follows from measurements in five (listed by Devreese, arXiv:cond-mat/0004497) and was half of it in CuCl (whose measured phonon we took from memory), and holes, edges of d or f bands and compounds of Pb, Bi or Po weren't tested."}, "notes": ["Masses are in electron masses, at the polar phonons' energy from each band edge, and α is the Fröhlich coupling. The model leaves out short-range forces, which can trap a carrier whatever its α.", "Here k is in the reciprocal vectors of the cell that is given.", "The remaining notes are on the crystal's structure and ground state.", "The gap in r²SCAN is typically 20 to 30% too narrow, by our tests."], "caution": "Some of these results are doubtful; see the notes after them.", "values": {"electron_frohlich_coupling": 2.58, "electron_polaron_binding_meV": 190, "electron_polaron_mass_m_e": 0.92, "hole_frohlich_coupling": 9.95, "hole_polaron_binding_meV": null, "hole_polaron_mass_m_e": null, "mean_longitudinal_polar_phonon_meV": 71}, "structure": {"cell": {"a": 6.671, "b": 6.943, "c": 7.354, "alpha": 83.59, "beta": 81.11, "gamma": 81.9}, "sites": [["Li", "2i", 0.0332, 0.1662, 0.1743], ["Ca", "2i", 0.4831, 0.776, 0.8577], ["P", "2i", 0.0998, 0.6139, 0.212], ["P", "2i", 0.2821, 0.8443, 0.4482], ["P", "2i", 0.3495, 0.2924, 0.7705], ["O", "2i", 0.1382, 0.7602, 0.0498], ["O", "2i", 0.1376, 0.3628, 0.7031], ["O", "2i", 0.1652, 0.4028, 0.1917], ["O", "2i", 0.1829, 0.6691, 0.39], ["O", "2i", 0.2248, 0.8535, 0.6513], ["O", "2i", 0.2527, 0.022, 0.3174], ["O", "2i", 0.344, 0.1149, 0.9065], ["O", "2i", 0.4382, 0.4532, 0.8353], ["O", "2i", 0.4769, 0.2378, 0.5752]], "relaxed_in": "r²SCAN", "starting_structure": "a measured one from the Crystallography Open Database"}, "ground_state": {"method": "r²SCAN", "program": "dft", "energy_above_hull_meV_per_atom": 0, "magnetic_order": "none"}, "notes_on_the_results": {"notes": ["ε∞ is 2.56 and ε₀ is 6.62, and 1/ε∞ − 1/ε₀, as a mean over directions, is 0.240. The longitudinal polar modes that screen most lie between 32 and 161 meV. One mean stands for them only roughly.", "Electrons, at Γ: the conductivity mass is 0.55, and α uses ⟨√m⟩² = 0.55. Summed over the polar modes, α is 2.58, and with a mean phonon of 71 meV the length √(ħ/2mω) is 9.9 Å. The polaron is bound by 190 meV, and its mass is 0.92.", "Holes, at a point near k = (0.07, −0.12, 0.32): the conductivity mass is 6.9, and α uses ⟨√m⟩² = 8.1. Summed over the polar modes, α is 9.95, and with a mean phonon of 71 meV the length √(ħ/2mω) is 2.6 Å. The polaron is bound by 946 meV, and its mass is 1500. With the band's anisotropy, the coupling is taken to add to the polaron's mass as α = 11.33 would in a round band. By direction and band, the masses run from about 3.6 to 19 or more, so one mass stands for them only roughly. The polaron's binding and mass count as no value, since so strongly coupled a carrier may well trap itself and hop, which a large polaron's model doesn't describe."]}, "run_times": {"this_property": ["r²SCAN DFPT Γ-point phonons, permittivity and Born charges with their ground state (28 atoms, 36 k-points, further k-points of its own for the field's response): 45 s on 16 vCPUs (AMD EPYC).", "r²SCAN single point with band energies, 3 runs (28 atoms, 36 k-points): from 11 s (bands at 1 k-point) to 43 s (bands at 393 k-points) on 16 vCPUs (Intel Xeon), summing to 82 s.", "Together these used 34 vCPU-minutes."]}}